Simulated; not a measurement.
{"formula": "Zr2InSb2", "space_group": "P4/mbm", "property": "plasma frequency and Fermi velocity", "method": {"name": "r²SCAN", "program": "The DFT code and BoltzTraP2 26.3.1", "known_error": "In our tests on 28 metals, its plasma frequencies missed the measured ones by 13% in the median and were mostly too high, most of all in the magnets Fe and FeSn, at 1.7 and 2.6 times the measured."}, "notes": ["BoltzTraP2 interpolated the bands from 236 irreducible k-points. The sums over the Fermi surface are at 300 K, without spin–orbit coupling. The plasma frequency is Drude's, unscreened. All electrons are taken to have one mean free path λ, which isn't calculated. Correlations that make electrons heavier are left out."], "structure": {"cell": {"a": 7.879, "c": 3.863}, "sites": [["Zr", "4g", 0.1469, 0.6469, 0], ["In", "2a", 0, 0, 0], ["Sb", "4h", 0.3498, 0.8498, 0.5]], "relaxed_in": "r²SCAN", "starting_structure": "a calculated one from the Alexandria database"}, "values": {"plasma_frequency_eV": 2.5, "rms_fermi_velocity_1e5_m_per_s": 3.33, "resistivity_times_mean_free_path_1e-16_ohm_m2": 27.6, "lowest_plasma_frequency_eV": 2.32, "highest_plasma_frequency_eV": 2.82, "resistivity_times_mean_free_path_along_best_axis_1e-16_ohm_m2": 20.7, "resistivity_times_mean_free_path_along_worst_axis_1e-16_ohm_m2": 33.0}, "ground_state": {"method": "r²SCAN", "program": "dft", "energy_above_hull_meV_per_atom": 105, "magnetic_order": "none"}, "notes_on_the_results": {"notes": ["The plasma frequency is 2.32 eV in the ab plane and 2.82 along c, with a root mean square of 2.50. On their own k-mesh, these sums have 0.52 states per eV and atom at the Fermi level.", "The resistivity times λ is 33.0 × 10⁻¹⁶ Ω m² in the ab plane and 20.7 along c, with a harmonic mean of 27.6."]}, "run_times": {"this_property": ["r²SCAN single point with band energies (10 atoms, 180 k-points, bands at 42 k-points): 19 s on 4 vCPUs (Intel Xeon).", "r²SCAN single point with band energies, 4 runs (10 atoms, 180 k-points): from 11 s (bands at 100 k-points) to 39 s (bands at 320 k-points) on 16 vCPUs (Intel Xeon), summing to 89 s.", "BoltzTraP2, band interpolation and Boltzmann transport, 3 runs (10 atoms, 5 bands): from 3 s (42 irreducible k-points) to 3 s (236 irreducible k-points) on 4 vCPUs (AMD EPYC), summing to 9 s.", "Together these used 26 vCPU-minutes."]}}